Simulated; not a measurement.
{"formula": "ZrNiSn", "space_group": "F-43m", "property": "a structure, formation energy and energy above competing phases from up to four learned potentials", "method": {"name": "a look by learned potentials, starting from the crystal as relaxed in r²SCAN", "program": "UPET 0.3.1; MACE 0.3.16; ASE 3.30", "run_in": "the learned potential PET-OMATPES", "as_run": ["Learned potentials relaxed the crystal again, with its symmetry kept, so the structure and all values here come from their relaxations and not from DFT's. They give no moments and no gap. This is PET-OMATPES's structure."], "in_general": "Up to four learned potentials, and not DFT, relax the crystal, its elements and its likeliest competing phases: PET-MAD 1.6 and PET-OMATPES, which learned r²SCAN, and PET-OMat and MACE-MPA-0, which learned PBE. The first that suits it gives the values. None has dispersion or tells magnetic orders apart. For nine in ten dense, nonmagnetic crystals, volume was within 1% of r²SCAN's, and energy above competing phases within 25 meV per atom. ASE relaxes each structure, and our own scripts compare their energies. A gas is taken as a solid, with a fixed correction to r²SCAN's gas in the potentials that learned that functional."}, "notes": ["potential | learned from | space group | volume (Å³ per atom) | formation energy (eV per atom) | height above the lowest mixture (meV per atom)", "Fixed settings of the potentials' relaxations of a crystal and its competing phases, unless a run says otherwise: BFGS moves the atoms and the cell together, in steps of up to 0.15 Å, until the forces are under 0.003 eV/Å or ten energies in a row lie within 0.04 meV per atom. It stops after 300 steps, or fewer in a cell of over 20 atoms, and has then settled only if its energy moved by under 2 meV per atom in the last fifth of those steps."], "structure": {"cell": {"a": 6.114}, "sites": [["Zr", "4a", 0, 0, 0], ["Ni", "4c", 0.25, 0.25, 0.25], ["Sn", "4b", 0.5, 0.5, 0.5]], "relaxed_in": "r²SCAN", "starting_structure": "a calculated one from the Materials Project"}, "values": {"volume_in_a_learned_potential_at_its_own_relaxed_structure_in_Å³_per_atom": 19.07, "formation_energy_in_a_learned_potential_at_its_own_relaxed_structures_in_eV_per_atom": -0.75, "energy_above_competing_phases_in_a_learned_potential_at_its_own_relaxed_structures_in_meV_per_atom": -198}, "notes_on_the_results": {"notes": ["Learned potentials relaxed the crystal again, with its symmetry kept, so the structure and all values here come from their relaxations and not from DFT's. They give no moments and no gap. This is PET-OMATPES's structure.", "Relaxed ZrNiSn: space group F-43m, 3 atoms in the primitive cell, 19.07 Å³ per atom, 7.80 g/cm³", "{\"group\": \"F-43m\", \"cell\": {\"a\": 6.116}, \"sites\": [[\"Zr\", \"4a\", 0, 0, 0], [\"Ni\", \"4c\", 0.25, 0.25, 0.25], [\"Sn\", \"4b\", 0.5, 0.5, 0.5]]}", "Neighbours: Zr has 4 Ni at 2.65 Å and 6 Sn at 3.06 Å. Ni has 4 Zr at 2.65 Å and 4 Sn at 2.65 Å. Sn has 4 Ni at 2.65 Å and 6 Zr at 3.06 Å.", "PET-OMATPES | r²SCAN | F-43m | 19.07 | −0.750 | −198", "PET-OMat | PBE | F-43m | 19.26 | −0.683 | −145", "MACE-MPA-0 | PBE | F-43m | 19.33 | −0.683 | −130", "Each potential's energies are on its own scale. It relaxed the elements too, and the listed phases that were likeliest to compete: 7 compounds of other formulas. In PET-OMATPES the energy above these competing phases is −198 meV per atom, which is the height above the mixture.", "PET-MAD is left out, since it learned from calculations without spin. Given the above, the following numbers count as no result, and can be far off. PET-MAD, which took no step, gave a volume of 19.05 Å³ per atom, a formation energy of −0.793 eV per atom and a height of −186 meV per atom above the lowest mixture.", "In each potential, the lowest mixture is 67% Ni₂ZrSn (from Alexandria, space group P6_3/mmc), 25% Zr₅Sn₄ (from the Materials Project, space group P6_3/mcm) and 8% ZrSn₂ (from the Materials Project, space group Fddd), by atoms.", "Relaxing the crystal took 2 steps in PET-OMATPES (from PET-OMat's result), 3 steps in PET-OMat and 2 steps in MACE-MPA-0."]}, "run_times": {"this_calculation": ["The learned potentials MACE-MPA-0, PET-MAD, PET-OMat and PET-OMATPES, relaxation in each, 13 runs: from 14 s (3 atoms) to 26 s (20 atoms) on 4 vCPUs, summing to 4.2 min."]}}